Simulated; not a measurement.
{"formula": "Ag4NiTeO6", "space_group": "P-1", "property": "Bader charges", "method": {"name": "r²SCAN+U (U = 2.4 eV on Ni), with Bader's analysis of the density", "program": "our DFT code", "known_error": "In our tests on over 100 crystals, our DFT code's and VASP's mean charges of an element differed by 0.01 e in the median, and by about 0.3 e at most, in perchlorates, where our DFT code's match a calculation with all the electrons."}, "notes": ["Sites are numbered by element in the order of the structure's list, and are given only where an element's atoms differ by 0.05 e or more.", "A Bader charge is not an oxidation state: in a salt it's usually smaller, and in an alloy it also counts how the atoms share the space.", "Our own script averages the atoms' charges, and gives any maximum of the density on a bond between two like atoms of a non-metal or metalloid to those atoms.", "The values leave out spin–orbit coupling.", "The remaining notes are on the crystal's structure and ground state.", "In our tests on oxides of divalent Mn or Ni, the gap in r²SCAN with a U was mostly too narrow, by up to 1.8 eV.", "r²SCAN+U can choose the wrong magnetic order, or give one to a crystal that really has none."], "caution": "The crystal's structure or ground state is in some doubt; see the notes after the results.", "values": {"mean_charges_e": {"Ag": 0.58, "Ni": 1.35, "Te": 3.36, "O": -1.17}, "charges_of_unlike_sites_e": {"Ag1": 0.54, "Ag2": 0.57, "Ag3": 0.54, "Ag4": 0.66, "Ag5": 0.55}, "mean_basin_volumes_Å3": {"Ag": 19.1, "Ni": 8.9, "Te": 8.7, "O": 11.9}}, "structure": {"cell": {"a": 5.329, "b": 7.962, "c": 8.112, "alpha": 76.73, "beta": 81.64, "gamma": 85.66}, "sites": [["Ag", "1a", 0, 0, 0], ["Ag", "1h", 0.5, 0.5, 0.5], ["Ag", "2i", 0.0064, 0.6514, 0.3475], ["Ag", "2i", 0.246, 0.0025, 0.6157], ["Ag", "2i", 0.4785, 0.8483, 0.1464], ["Ni", "2i", 0.2586, 0.5768, 0.9198], ["Te", "2i", 0.2269, 0.2697, 0.2331], ["O", "2i", 0.0238, 0.2217, 0.4516], ["O", "2i", 0.0461, 0.801, 0.8677], ["O", "2i", 0.0555, 0.5004, 0.163], ["O", "2i", 0.3709, 0.04, 0.2831], ["O", "2i", 0.4302, 0.3351, 0.0043], ["O", "2i", 0.4985, 0.6342, 0.6945]], "relaxed_in": "r²SCAN+U (U = 2.4 eV on Ni)", "starting_structure": "a guess, made by putting other elements into another crystal's structure, and relaxing or resizing it with learned potentials"}, "ground_state": {"method": "r²SCAN+U", "program": "our DFT code", "energy_above_hull_meV_per_atom": 0, "magnetic_order": "ferromagnetic", "kind_of_order_is_decided_in_this_method": false}, "notes_on_the_results": {"notes": ["The remaining notes are on the crystal's structure and ground state.", "The crystal's relaxation began in space group Cc with 24 atoms in the primitive cell, and didn't keep that symmetry.", "The magnetic order is undecided, since the lowest states are too close to rank with confidence.", "The gap depends on the order: in r²SCAN+U and on the same k-points, another state, with opposed spins and no net moment, has a gap that is 0.07 eV wider."]}, "run_times": {"this_property": ["Our DFT code, r²SCAN+U single point with Bader charges (48 atoms, 64 k-points, spin-polarised): 5.7 min on 16 vCPUs (AMD EPYC)."]}}